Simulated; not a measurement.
{"formula": "DyPdSb", "space_group": "P6_3mc", "property": "band gap", "method": {"name": "HSE06, without phonons or spin–orbit coupling", "program": "our DFT code", "known_error": "In our tests HSE06 closed several narrow gaps, of up to 0.3 eV, and an optical one of 0.75 eV. A zero can also be false where the real crystal has a lower symmetry."}, "notes": ["The remaining notes are on the crystal's structure and ground state.", "A real form can lie above another if it is made at high pressure or temperature. DFT can also misrank two forms, as r²SCAN puts rutile above anatase, and hcp Co above bcc.", "Dy is calculated as trivalent, with its 4f electrons held in the core, so their moment and levels are left out. Its PAW file is pslibrary's, regenerated with an added f projector that was set by agreement with VASP.", "The ground state's values with spin–orbit coupling are our DFT code's without it, plus the changes that VASP finds in r²SCAN, since our DFT code can't add it with our PAW files that hold 4f electrons in the core."], "caution": "Some of these results are doubtful; see the notes after them.", "structure": {"cell": {"a": 4.565, "c": 7.428}, "sites": [["Dy", "2a", 0, 0, 0], ["Pd", "2b", "1/3", "2/3", 0.162], ["Sb", "2b", "1/3", "2/3", 0.7724]], "relaxed_in": "r²SCAN", "starting_structure": "a calculated one from the Materials Project"}, "values": {"band_gap_eV": 0.0}, "ground_state": {"method": "r²SCAN", "program": "our DFT code", "energy_above_hull_meV_per_atom": 62, "band_gap_eV": 0.0, "band_gap_with_spin_orbit_eV": 0.0, "magnetic_order_without_4f_moments": "none"}, "notes_on_the_results": {"notes": ["The valence and conduction bands overlap, by at least 0.39 eV.", "With spin–orbit coupling a gap may open where bands touch or cross.", "The remaining notes are on the crystal's structure and ground state.", "The crystal lies 62 meV per atom above another structure of this formula, one from the Materials Project in space group F-43m."]}, "run_times": {"this_property": ["Our DFT code, HSE06 single point with band energies (6 atoms, 144 k-points, bands at 3 k-points): 77 s on 16 vCPUs (AMD EPYC)."]}}